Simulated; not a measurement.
{"formula": "MnB", "space_group": "Cmcm", "property": "orbital make-up of the electronic states", "method": {"name": "r²SCAN, with Löwdin's projections of the states", "program": "our DFT code", "known_error": "In our tests on 61 crystals, our DFT code and VASP agreed within 0.05 eV on a centre and 1 point on a share nine times in ten, but another choice of orbitals often changes a share by 10 to 60% of itself, and typically moves a centre by 0.1 eV, or by 0.3 for an early metal's d and 0.7 for a metal's p."}, "notes": ["Our DFT code projects the states on free atoms' orbitals, made orthogonal by Löwdin's method, and our own script averages over energy, so counts and shares are approximate.", "A shell's centre is the mean energy of the middle 80% of its filled states, over all its element's atoms, and its marks are the means around their 10% and 90% points. Its count includes its share of the bonds, so a formally empty shell has one too.", "Energies are from the Fermi level, and states are counted down to −12 eV, or −17 for B 2p. A shell may have gaps between its marks, so its centre is a mean and needn't be a level. Weight in a distant band can pull a mark far out, and the centre too.", "Densities of states are of both spins, and are converged to about 5%, except beside narrow peaks and in dips. Those at the Fermi level are averaged over about 0.1 eV, so beside a steep edge they take in its tail.", "The rest of the states lies in shells that aren't named, such as most elements' outer s, or in no orbital, as between the atoms. Most metals' empty p shells aren't projected on, so their neighbours' counts and shares take in part of that weight.", "The remaining notes are on the crystal's structure and ground state.", "r²SCAN can give a metal moments that are too large, or that the real one lacks, and can choose the wrong order."], "structure": {"cell": {"a": 2.972, "b": 7.625, "c": 2.945}, "sites": [["Mn", "4c", 0, 0.1441, 0.25], ["B", "4c", 0, 0.4316, 0.25]], "relaxed_in": "r²SCAN", "starting_structure": "a calculated one from the Materials Cloud three-dimensional crystals database, as copied in the data set Massive Atomic Diversity"}, "values": {"filled_shells": {"Mn 3d": {"electrons_per_atom": 5.8, "centre_eV": -2.57, "lower_mark_eV": -5.6, "upper_mark_eV": -0.7}, "B 2p": {"electrons_per_atom": 2.7, "centre_eV": -5.18, "lower_mark_eV": -9.6, "upper_mark_eV": -2.3}}, "states_at_the_fermi_level_per_eV_per_atom": 0.31, "mean_states_per_eV_per_atom_in_ranges_from_the_fermi_level": {"−1.5 to 0 eV": 0.7, "−0.3 to 0 eV": 0.31, "0 to 0.3 eV": 0.33, "0 to 1.5 eV": 0.39}, "shares_at_the_fermi_level_percent": {"Mn 3d": 83, "B 2p": 13, "the rest": 4}, "states_at_the_fermi_level_per_eV_per_atom_of_its_element": {"Mn 3d": 0.52, "B 2p": 0.078}}, "ground_state": {"method": "r²SCAN", "program": "our DFT code", "energy_above_hull_meV_per_atom": 11, "magnetic_order": "ferromagnetic"}, "notes_on_the_results": {"notes": ["Within 1.5 eV of the Fermi level the density of states, per eV and atom and averaged over about 0.1 eV, is highest (1.13) at −1.25 eV. It stays above half of that from −2.12 to −0.63 eV. Within 1.5 eV of the Fermi level it is lowest (0.29) at −0.05 eV.", "The remaining notes are on the crystal's structure and ground state.", "The crystal lies 11 meV per atom above another structure of this formula, a measured one (COD 4003013) in space group Pnma."]}, "run_times": {"this_property": ["Our DFT code, r²SCAN single point with density of states (4 atoms, 2,028 k-points, 12,672-point k-mesh for the density of states, spin-polarised): 13 s on 16 vCPUs (AMD EPYC)."]}}